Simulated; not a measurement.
{"formula": "ScTaV2O6", "space_group": "R3", "property": "relaxed structure and formation energy", "method": {"name": "r²SCAN+U (U = 1 eV on V)", "program": "dft", "known_error": "On oxides and halides with a U in our tests, it missed measured formation enthalpies by 0.03 eV per atom and volumes by 1% on average. Its competing phases and elements may have used any of our builds. Put on one zero, their energies agreed within 0.13 meV per atom in nine of ten, but about one magnetic run in fifty ended in another state."}, "notes": ["A learned potential took the relaxation's first steps, and DFT finished it. No distortion of lower symmetry was looked for, except any that an order of spins or orbitals brings, so the crystal may be unstable against one.", "The values with spin–orbit coupling rest on a further run, with no atom moved and the spins started along c. All the others leave it out.", "The hull is built from a list of measured and predicted phases of these elements, in the same method. Most of those were relaxed by a learned potential and then loosely by DFT, which in a few left the potential's cell as it was.", "The energies of the metals with a U, and of O₂, F₂ and Cl₂, each have a shift that is fitted to measured formation enthalpies.", "A label such as V1 counts that element's sites, in the structure's order.", "Our list of phases has no other structure of this formula, so none was compared.", "In our tests on oxides, the gap in r²SCAN with a U missed measured ones by 0.5 eV on average, and was about as often too wide as too narrow.", "r²SCAN+U can choose the wrong magnetic order, or give one to a crystal that really has none."], "caution": "Some of these results are doubtful; see the notes after them.", "values": {"formation_energy_eV_per_atom": -2.995, "energy_above_hull_meV_per_atom": 6, "band_gap_eV": 1.64, "gap_is_direct": false, "least_direct_gap_eV": 1.85, "density_g_per_cm3": 6.24, "volume_Å3_per_atom": 11.29, "magnetic_order": "ferrimagnetic", "kind_of_order_is_decided_in_this_method": true, "net_moment_μB_per_formula_unit": 0.0, "formation_energy_with_spin_orbit_eV_per_atom": -2.993, "band_gap_with_spin_orbit_eV": 1.59, "dimensions_of_bonding": 3, "is_polar": true, "nearest_neighbours_Å": {"Ta–O": 1.95, "Sc–O": 2.04, "V–O": 2.1}, "neighbours": {"Sc": "6 O (3 at 2.04 and 3 at 2.23 Å) [ScO₆ octahedron, angles 79 to 100°]", "Ta": "6 O (3 at 1.95 and 3 at 2.08 Å) [TaO₆ octahedron, angles 80 to 99°]", "V1": "6 O (3 at 2.12 and 3 at 2.13 Å) [VO₆ octahedron, angles 78 to 100°]", "V2": "6 O (3 at 2.10 and 3 at 2.15 Å) [VO₆ octahedron, angles 82 to 102°]", "O1": "1 Ta at 1.95 Å, 2 V at 2.13 and 2.15 Å and 1 Sc at 2.23 Å", "O2": "1 Sc at 2.04 Å, 1 Ta at 2.08 Å and 2 V at 2.10 and 2.12 Å"}, "shortest_distances_of_other_pairs_Å": {"Ta–V": 2.84, "Sc–V": 2.9, "Sc–Ta": 3.81, "V–V": 3.85}, "lowest_mixture_of_other_formulas": [{"formula": "TaV3O6", "space_group": "R3", "share_of_atoms": 0.571, "formation_energy_eV_per_atom": -2.653, "structure_is_from": "our own calculations"}, {"formula": "ScTaO4", "space_group": "P2/c", "share_of_atoms": 0.257, "formation_energy_eV_per_atom": -3.58, "structure_is_from": "the Materials Project"}, {"formula": "Sc2O3", "space_group": "Ia-3", "share_of_atoms": 0.143, "formation_energy_eV_per_atom": -3.946, "structure_is_from": "the Materials Project"}, {"formula": "V", "share_of_atoms": 0.029}], "energy_above_that_mixture_meV_per_atom": 6}, "structure": {"cell": {"a": 5.225, "c": 14.32}, "sites": [["Sc", "3a", 0, 0, 0], ["Ta", "3a", 0, 0, 0.4961], ["V", "3a", 0, 0, 0.2979], ["V", "3a", 0, 0, 0.7978], ["O", "9b", 0.0304, 0.6892, 0.5613], ["O", "9b", 0.0417, 0.3651, 0.0658]], "relaxed_in": "r²SCAN+U (U = 1 eV on V)", "before_relaxation": {"source": "a calculated one from the Alexandria database", "space_group": "R3", "cell": {"a": 5.313, "c": 14.486}, "sites": [["Sc", "3a", 0, 0, 0], ["Ta", "3a", 0, 0, 0.4951], ["V", "3a", 0, 0, 0.2948], ["V", "3a", 0, 0, 0.7951], ["O", "9b", 0.0345, 0.6959, 0.56], ["O", "9b", 0.0469, 0.3628, 0.0651]]}}, "notes_on_the_results": {"notes": ["Through its 6 O, Sc shares a face with 1 V, edges with 3 V, and corners with 6 Ta and 3 V. Through its 6 O, Ta shares a face with 1 V, edges with 3 V, and corners with 6 Sc and 3 V. Through its 6 O, V1 shares a face with 1 Ta, edges with 3 Sc, and corners with 3 Ta and 6 V (V–O–V 128 to 131°). Through its 6 O, V2 shares a face with 1 Sc, edges with 3 Ta, and corners with 3 Sc and 6 V (V–O–V 128 to 131°).", "The formation energy is relative to hcp Sc (ferromagnetic in r²SCAN, unlike the real metal; the moments lower that metal by about 40 meV per Sc atom), bcc Ta, V's fitted energy and O₂'s fitted energy.", "The lowest calculated mixture of competing phases rests on the fitted energy of V, with which that metal's compounds are usually off by 0.1 eV for each of its atoms, and seldom by over 0.3. Alloys and other metal-rich compounds of V are left out in r²SCAN+U, and one of them might lower the mixture.", "Its opposed V moments are equal, as in an antiferromagnet, and it counts as ferrimagnetic only because no symmetry relates their sites.", "Occupations of the d shells' natural orbitals, out of 1 for each spin, with U = 1 eV on V: V1, majority 0.96 × 2, 0.90, 0.16 × 2 and minority 0.14 × 2, 0.05, 0.04 × 2; V2, majority 0.95 × 2, 0.90, 0.16 × 2 and minority 0.14 × 2, 0.05 × 3.", "The band gap is indirect, from the zone-boundary point k = (0, 0, 1.5) to a point near k = (0.2, 0.36, 0.73). Both edges of the gap belong to the spin of the positive moments. The least direct gap within one spin lies at a point near k = (0.16, 0.36, 0.78). Here k is in the reciprocal axes of the conventional cell."]}, "run_times": {"relaxation_and_ground_state": ["The learned potential PET-OMat, first guess at the structure, which DFT may not use (10 atoms): 12 s on 4 vCPUs (AMD EPYC).", "r²SCAN+U single point, 12 runs: from 7 s (10 atoms, 4×4×4 k-mesh, light settings) to 33 s (10 atoms, 7×7×7 k-mesh, spin-polarised) on 4 vCPUs (AMD EPYC), summing to 3.9 min.", "r²SCAN+U relaxation, 2 runs (10 atoms, 98 k-points, spin-polarised): 10 s (5 steps) and 14 s (6 steps) on 16 vCPUs (AMD EPYC).", "r²SCAN+U single point with band energies, 3 runs (10 atoms, 7×7×7 k-mesh, spin-polarised): from 12 s (bands at 34 k-points) to 24 s (bands at 94 k-points) on 16 vCPUs (AMD EPYC), summing to 48 s.", "r²SCAN+U single point with band energies (10 atoms, 4×4×4 k-mesh, bands at 19 k-points, spin-polarised): 17 s on 4 vCPUs (AMD EPYC).", "r²SCAN+U+SOC single point with band energies (10 atoms, 4×4×4 k-mesh, bands at 19 k-points): 12 s on 16 vCPUs (AMD EPYC).", "Together these used 40 vCPU-minutes."]}}